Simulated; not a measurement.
{"material": "amorphous SiO₂/largely crystalline HfO₂ with an oxide layer of 75% Dy and 25% Sr", "family": "dipole layers between amorphous silica and largely crystalline hafnia", "design": {"dopant": "Dy", "codopant": "Sr", "share": 25}, "added_cations_1e14_per_cm2": {"Dy": 5.44, "Sr": 1.81}, "method": "Learned potentials made this structure. NEP89 quenched the two films, and PET-MAD relaxed them, and then, with every mass set to 25 u, melted the middle of the stack at 5000 K, held it at 3200 K for 4.5 ps, cooled it to 1400 K in 9 ps and then to 100 K, and relaxed it. r²SCAN in our DFT code at 500 eV (PAW, Γ point, dipole correction) then relaxed it for up to 12 steps, towards 0.12 eV/Å. Atoms tagged 0 stayed where the potentials put them, and those tagged 2 moved as one body. The undoped stacks' and crystalline oxides' values were calculated beforehand in our DFT code, with the same PAW files. A threshold shift is the vacuum step of a blank, which is the same stack with a layer of HfO₂, less this stack's. The learned potential is poor for open 4f shells, so it melted Y in place of Dy, and only the DFT relaxation tells the two apart. There Dy is trivalent, with its 4f electrons held in the core, so their levels are left out of the gap.", "check_against_measurements": "This method missed its check: for six elements, differences between mean shifts were 0.32 V off, where 0.25 was allowed and predicting no change gives 0.44. That supports a large change's direction, and not its size. The other quantities are unchecked. Measured with Dy alone, in other stacks: about −0.25 V from a 1 nm cap, of which an unknown share reached the interface (Van Elshocht et al., Journal of Vacuum Science and Technology B 27, 209, 2009). Measured with Sr alone, in other stacks: the most negative of five caps of unknown dose (Kirsch et al., Applied Physics Letters, 2008), whose shifts were 0.25 to 0.6 V in size (Sivasubramani et al., VLSI Symposium 2007).", "limits": "There is no silicon channel, gate metal or fixed charge, and the layer was put at the interface by hand. The potentials have no explicit long-range electrostatics. PET-MAD's energies favour large dipoles more than r²SCAN's do, so it probably exaggerates differences between layers. The slab's free faces can set its gap. The melt's height is fixed by an assumed volume for each oxide, which the added thickness mostly repeats.", "note": "This is one small glass. Its step scatters from glass to glass by 0.6 to 1.2 V, depending on the layer, so only the mean of many is a prediction. A state's shares are as our DFT code divides it among the atoms, and another division would give other shares.", "caution": "Some of these results are doubtful; see the notes after them.", "zero_of_the_shifts": "The blank only adds HfO₂ to HfO₂, which should shift nothing, yet its vacuum step lies 0.26 ± 0.05 V from that of the stack with no layer, for an unknown cause. So the zero of these shifts is unsure by about that much, and those from the blank were mostly more negative than the measured ones.", "threshold_shift_of_all_cells_V": {"mean": -0.654, "standard_error": 0.077, "cells": 128, "mean_from_the_stack_with_no_layer": -0.39}, "r2SCAN": {"vacuum_step_hafnia_less_silica_eV": -2.26, "slab_gap_eV": 4.022, "highest_filled_state_shares": {"Si": 0.02, "O": 0.95, "Hf": 0.01, "Dy": 0.01, "Sr": 0.0}, "lowest_empty_state_shares": {"Si": 0.0, "O": 0.4, "Hf": 0.6, "Dy": 0.0, "Sr": 0.0}, "threshold_shift_V": -0.045, "largest_force_left_eV_per_angstrom": 0.111, "dopants": {"Dy": {"effective_coordination_number": 5.57, "oxygen_bond_angstrom": 2.288, "share_of_its_oxygens_on_Si": 0.71, "share_of_its_oxygens_on_Hf": 0.39}, "Sr": {"effective_coordination_number": 5.83, "oxygen_bond_angstrom": 2.531, "share_of_its_oxygens_on_Si": 0.7, "share_of_its_oxygens_on_Hf": 0.5}}, "Si_O_Si_bridges": 37, "oxygens_on_one_Si": 21, "O_O_bonds": 0}, "structure_from_the_learned_potentials": {"cell_angstrom": [10.5, 10.5, 29.0], "elements": "Si O Si Si Si O O Si O O Si O O O O O Si O Si O O O O Si O Si Si O O O O Si O O O Si Si Si O O O Si Si Si Si O Si O O O O O O Si O O Si O O O O O O O O O Si O O Si O O Hf Hf O O O O Hf O Hf O O O O O O O Hf O O O O Hf Hf O O O Hf Hf O O Hf Hf O O O Hf O O O O O O O Hf Hf O Hf O O O O O O O O Hf O Hf O Hf Hf O O Hf O Hf O Hf O Hf Hf O O O O Dy O O Dy Dy Dy Sr O O Dy O O O O Dy Sr", "tags": "0001010000011000011101010110001101000011101101101010110000110100111010112122212111221112112122221221222122112211222122111122111212112112212211111111111111111111111", "positions_angstrom": [[4.517, 4.554, 6.066], [3.075, 4.313, 6.76], [4.161, 9.939, 6.084], [1.049, 4.061, 13.486], [8.043, 7.101, 6.149], [4.44, 0.668, 10.074], [4.951, 3.144, 5.41], [3.866, 0.668, 8.564], [1.1, 3.578, 8.426], [8.564, 9.489, 8.515], [5.426, 1.963, 6.427], [9.047, 10.275, 11.128], [5.106, 8.393, 12.257], [9.339, 2.092, 8.155], [1.422, 2.11, 6.319], [8.844, 5.83, 5.553], [1.598, 0.598, 6.9], [0.118, 4.668, 12.309], [5.119, 0.141, 15.604], [7.108, 0.961, 9.678], [9.036, 8.365, 6.211], [8.323, 3.069, 15.333], [6.899, 2.22, 6.992], [8.038, 6.956, 13.159], [2.257, 0.732, 8.378], [4.099, 5.106, 13.748], [7.979, 10.089, 9.872], [7.51, 6.721, 7.647], [4.508, 1.939, 7.781], [8.569, 0.456, 6.258], [10.155, 9.454, 16.077], [6.345, 9.174, 11.837], [5.689, 4.797, 7.173], [1.175, 7.679, 15.056], [2.621, 10.382, 5.864], [6.006, 6.187, 7.946], [9.541, 4.578, 6.268], [8.461, 1.982, 6.773], [1.359, 2.518, 13.517], [5.849, 5.885, 9.506], [6.912, 8.954, 10.342], [9.264, 9.726, 7.048], [5.841, 1.27, 10.681], [9.694, 3.74, 15.84], [1.624, 3.633, 6.873], [8.277, 6.005, 11.791], [9.031, 9.975, 12.739], [5.227, 0.574, 5.612], [5.079, 3.835, 13.873], [0.638, 4.596, 6.009], [10.382, 9.347, 13.339], [5.017, 7.252, 7.225], [7.804, 8.668, 12.731], [0.685, 9.2, 14.801], [9.304, 4.631, 7.902], [4.519, 5.859, 5.075], [5.155, 7.275, 5.598], [0.322, 10.137, 7.092], [6.714, 6.581, 13.981], [4.923, 8.973, 15.626], [6.736, 7.377, 5.214], [8.507, 0.627, 13.711], [4.384, 8.617, 5.177], [4.37, 9.854, 7.723], [4.32, 5.811, 12.334], [9.472, 3.802, 10.272], [9.116, 4.466, 11.731], [8.979, 3.137, 5.751], [0.174, 4.526, 14.809], [10.008, 3.449, 8.787], [5.704, 2.733, 11.261], [9.294, 6.918, 14.079], [3.616, 2.853, 22.404], [0.225, 3.594, 18.511], [8.859, 1.442, 21.919], [3.618, 1.48, 23.879], [1.869, 3.971, 22.102], [1.486, 7.604, 18.024], [0.117, 2.856, 22.4], [10.433, 5.301, 19.719], [5.457, 1.109, 19.785], [9.75, 4.933, 17.023], [5.365, 1.442, 21.918], [3.614, 6.74, 23.85], [6.634, 0.744, 15.747], [2.099, 4.892, 18.552], [7.103, 7.854, 20.161], [1.871, 9.227, 22.09], [6.882, 3.912, 18.286], [3.703, 10.444, 19.874], [7.117, 4.301, 23.923], [1.744, 10.232, 18.182], [3.613, 4.298, 23.925], [0.12, 8.11, 22.371], [5.365, 5.449, 23.488], [8.865, 3.968, 22.108], [7.046, 2.589, 20.278], [3.622, 9.536, 23.909], [8.87, 0.186, 23.496], [7.202, 9.043, 18.399], [5.364, 3.968, 22.113], [0.119, 4.301, 23.917], [7.119, 8.107, 22.375], [3.598, 3.405, 18.244], [0.116, 6.74, 23.842], [5.362, 6.696, 21.896], [5.477, 2.456, 18.176], [8.898, 6.524, 19.875], [5.374, 9.225, 22.093], [1.869, 6.7, 21.892], [0.164, 7.887, 20.256], [7.226, 0.013, 20.071], [7.114, 1.482, 23.88], [0.121, 9.538, 23.909], [0.119, 1.482, 23.87], [8.764, 1.303, 19.822], [3.621, 8.108, 22.372], [7.114, 6.741, 23.851], [0.095, 9.24, 18.517], [3.584, 7.402, 20.074], [4.635, 0.905, 14.229], [0.026, 2.62, 20.264], [8.861, 6.697, 21.893], [7.123, 9.537, 23.914], [7.311, 5.342, 19.646], [3.212, 3.529, 16.342], [0.036, 0.084, 20.024], [1.868, 5.449, 23.481], [5.484, 7.581, 18.006], [7.114, 2.854, 22.406], [0.042, 2.515, 16.524], [5.434, 6.544, 19.734], [8.866, 5.448, 23.483], [3.921, 0.607, 16.637], [6.746, 5.286, 16.801], [5.372, 0.186, 23.497], [1.872, 1.444, 21.917], [6.018, 6.94, 15.906], [8.869, 9.226, 22.091], [1.872, 0.186, 23.494], [4.898, 4.871, 18.875], [1.971, 0.992, 19.854], [1.72, 6.54, 19.691], [3.653, 2.491, 20.23], [1.928, 10.186, 14.714], [8.681, 2.81, 18.345], [8.815, 10.43, 18.085], [6.595, 2.248, 13.684], [4.226, 6.212, 15.012], [1.826, 2.342, 18.406], [3.7, 9.289, 17.902], [8.79, 0.888, 15.992], [9.484, 7.137, 16.137], [3.38, 8.311, 13.669], [7.513, 8.209, 16.384], [5.664, 10.208, 18.228], [5.992, 4.942, 11.369], [9.056, 7.739, 18.305], [6.26, 0.327, 12.016], [7.95, 3.627, 12.432], [2.441, 4.876, 13.777], [2.711, 1.749, 15.071], [2.095, 5.718, 16.152]]}, "structure_after_r2SCAN": {"cell_angstrom": [10.5, 10.5, 29.0], "elements": "Si O Si Si Si O O Si O O Si O O O O O Si O Si O O O O Si O Si Si O O O O Si O O O Si Si Si O O O Si Si Si Si O Si O O O O O O Si O O Si O O O O O O O O O Si O O Si O O Hf Hf O O O O Hf O Hf O O O O O O O Hf O O O O Hf Hf O O O Hf Hf O O Hf Hf O O O Hf O O O O O O O Hf Hf O Hf O O O O O O O O Hf O Hf O Hf Hf O O Hf O Hf O Hf O Hf Hf O O O O Dy O O Dy Dy Dy Sr O O Dy O O O O Dy Sr", "tags": "0001010000011000011101010110001101000011101101101010110000110100111010112122212111221112112122221221222122112211222122111122111212112112212211111111111111111111111", "positions_angstrom": [[4.517, 4.554, 6.066], [3.075, 4.313, 6.76], [4.161, 9.939, 6.084], [0.94, 3.685, 13.509], [8.043, 7.101, 6.149], [4.395, 0.598, 10.08], [4.951, 3.144, 5.41], [3.866, 0.668, 8.564], [1.1, 3.578, 8.426], [8.564, 9.489, 8.515], [5.426, 1.963, 6.427], [9.011, 10.036, 11.17], [5.094, 7.977, 12.134], [9.339, 2.092, 8.155], [1.422, 2.11, 6.319], [8.844, 5.83, 5.553], [1.598, 0.598, 6.9], [0.062, 4.376, 12.343], [5.082, -0.34, 15.563], [7.081, 0.812, 9.749], [9.036, 8.365, 6.211], [8.162, 2.675, 15.283], [6.899, 2.22, 6.992], [7.966, 6.674, 13.177], [2.257, 0.732, 8.378], [3.989, 4.566, 13.805], [7.953, 9.935, 9.901], [7.51, 6.721, 7.647], [4.508, 1.939, 7.781], [8.569, 0.456, 6.258], [10.095, 9.072, 16.053], [6.296, 8.854, 11.774], [5.689, 4.797, 7.173], [1.157, 7.325, 15.037], [2.621, 10.382, 5.864], [6.006, 6.187, 7.946], [9.541, 4.578, 6.268], [8.461, 1.982, 6.773], [1.258, 2.146, 13.496], [5.839, 5.842, 9.501], [6.908, 8.746, 10.284], [9.264, 9.726, 7.048], [5.807, 1.054, 10.746], [9.517, 3.354, 15.827], [1.624, 3.633, 6.873], [8.234, 5.768, 11.791], [8.974, 9.662, 12.759], [5.227, 0.574, 5.612], [4.689, 3.143, 14.084], [0.638, 4.596, 6.009], [10.31, 9.008, 13.348], [5.017, 7.252, 7.225], [7.737, 8.363, 12.71], [0.663, 8.852, 14.787], [9.304, 4.631, 7.902], [4.519, 5.859, 5.075], [5.155, 7.275, 5.598], [0.322, 10.137, 7.092], [6.638, 6.237, 13.96], [4.854, 8.494, 15.607], [6.736, 7.377, 5.214], [8.416, 0.287, 13.741], [4.384, 8.617, 5.177], [4.37, 9.854, 7.723], [4.376, 5.228, 12.409], [9.415, 3.708, 10.26], [9.064, 4.243, 11.761], [8.979, 3.137, 5.751], [0.049, 4.132, 14.833], [10.008, 3.449, 8.787], [5.7, 2.478, 11.429], [9.215, 6.6, 14.104], [3.396, 2.296, 22.377], [0.034, 3.103, 18.489], [8.639, 0.885, 21.892], [3.398, 0.924, 23.851], [1.649, 3.414, 22.075], [1.13, 7.01, 17.945], [-0.103, 2.3, 22.372], [10.218, 4.793, 19.704], [5.278, 0.593, 19.752], [9.539, 4.516, 17.024], [5.145, 0.886, 21.891], [3.394, 6.184, 23.822], [6.568, 0.282, 15.805], [1.89, 4.367, 18.545], [6.888, 7.332, 20.14], [1.651, 8.671, 22.063], [6.669, 3.406, 18.244], [3.551, 9.926, 19.808], [6.897, 3.745, 23.896], [1.594, 9.653, 18.206], [3.393, 3.742, 23.897], [-0.1, 7.554, 22.343], [5.145, 4.892, 23.461], [8.645, 3.411, 22.08], [6.842, 2.059, 20.26], [3.402, 8.98, 23.881], [8.65, -0.37, 23.469], [7.032, 8.546, 18.378], [5.144, 3.412, 22.085], [-0.101, 3.744, 23.89], [6.899, 7.551, 22.347], [3.382, 2.879, 18.223], [-0.104, 6.184, 23.815], [5.142, 6.139, 21.869], [5.264, 1.954, 18.16], [8.678, 6.008, 19.844], [5.154, 8.669, 22.066], [1.649, 6.144, 21.865], [-0.04, 7.374, 20.245], [7.043, -0.515, 20.048], [6.894, 0.926, 23.852], [-0.099, 8.982, 23.881], [-0.101, 0.925, 23.842], [8.568, 0.799, 19.789], [3.401, 7.552, 22.345], [6.894, 6.184, 23.824], [-0.098, 8.751, 18.531], [3.356, 6.866, 20.026], [4.695, 0.353, 14.134], [-0.212, 2.116, 20.233], [8.641, 6.14, 21.866], [6.903, 8.981, 23.886], [7.097, 4.832, 19.6], [2.988, 3.052, 16.342], [-0.146, -0.418, 20.029], [1.648, 4.892, 23.454], [5.313, 7.102, 17.965], [6.894, 2.298, 22.378], [-0.168, 2.123, 16.531], [5.214, 6.041, 19.687], [8.646, 4.892, 23.456], [3.83, 0.161, 16.52], [6.553, 4.781, 16.777], [5.152, -0.37, 23.47], [1.652, 0.888, 21.89], [5.929, 6.479, 15.891], [8.649, 8.669, 22.064], [1.652, -0.37, 23.467], [4.675, 4.37, 18.836], [1.799, 0.455, 19.832], [1.484, 6.026, 19.645], [3.441, 1.958, 20.215], [1.909, 9.829, 14.652], [8.454, 2.292, 18.3], [8.658, 9.941, 18.076], [6.55, 1.876, 13.688], [4.155, 5.713, 15.023], [1.612, 1.808, 18.399], [3.579, 8.854, 17.774], [8.701, 0.479, 16.018], [9.483, 6.748, 16.161], [3.364, 7.844, 13.613], [7.433, 7.723, 16.378], [5.512, 9.739, 18.176], [6.036, 4.708, 11.258], [8.855, 7.266, 18.32], [6.182, 0.001, 11.997], [7.902, 3.388, 12.447], [2.323, 4.521, 13.777], [2.856, 1.41, 14.836], [2.006, 5.291, 16.163]]}, "notes_on_the_results": {"known_limit": "Where our DFT code holds a lanthanide's 4f shell in the core, it uses pslibrary's PAW files with an added f projector. That projector was set by agreement with VASP, so a repeat in VASP isn't wholly independent. "}, "run_times": ["melt and quench of 2 cells with the learned potential PET-MAD, 64 runs (163 atoms): 3,008 to 5,317 s each on 4 vCPUs (AMD EPYC, Intel Xeon).", "r²SCAN relaxation in our DFT code, 128 runs (163 atoms): 132 to 800 s each on 16 vCPUs (AMD EPYC, Intel Xeon).", "HSE06 single point in our DFT code, 4 runs (163 atoms): 485 to 1,202 s each on 16 vCPUs (AMD EPYC, Intel Xeon)."]}